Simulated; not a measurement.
{"film": "amorphous In–Ga oxide (In:Ga = 1:1)", "defect": "a proton", "series": "Protons in whole cells of amorphous In–Ga–Zn oxides, from film to film", "method": "Plane-wave PAW DFT in our DFT code, at the one k-point (¼, ¼, ¼) and at the film's own fixed lattice. r²SCAN found the structures, with the middle of a smooth cutoff at 330 eV in the searches and then at 540 eV. HSE06, DD-PBE0 and HISS are single points at those structures, at 510 eV. DD-PBE0 has 1/ε∞ = 0.275 of exact exchange, by the film's calculated ε∞, and HISS is a double range-separated hybrid. An even number of electrons was relaxed without spin, and then tested for a lower magnetic state in r²SCAN, but not in the hybrids. \"HSE06, relaxed\" has each structure converged again in HSE06. The search alone was at the k-point (½, ½, ½). A site is named by the metals about its O in the perfect film. The proton was relaxed from three starts on every O, and from more on the lower ones, with no anneal of the film. The hydride was relaxed in holes throughout the cell, and again about the lowest. A minimum or a hop wasn't kept if its atoms that move over 0.5 Å are 20 or more, and form a chain across the cell, and so join their own images. A glass can relax for good when it's disturbed. So at low or limiting minima the defect was undone and the film relaxed, and any gain of over 0.05 eV was added back there, and at each minimum that is nearer to that film than to the first. That test can miss a gain, so a low site may still owe some of its depth to one. It can also find a gain that a form hadn't taken, which puts that form too high. At −1, H was also searched throughout the cell as a hydroxyl beside two electrons that metals trap, mostly by drawing two metals together as the O between them made way. That search was at (¼, ¼, ¼), and passed over any form whose undoing left the glass itself lower. Each such form has its own correction for images. It had no hops, so how fast it arises is unknown. The table's energies are r²SCAN single points at 540 eV on the search's structures. An O's lowest minimum may also be one that the search for hops came upon, and the low sites were searched hardest. The cell's lowest were relaxed again at 540 eV. A linear fit of ours, of the hybrids' energies to interatomic distances, then picked any further minima of charge +1 that a hybrid might put under the lowest, and up to three of those were converged too. One was passed over if it lay in another relaxed film, or if its own or a neighbour's undoing showed a gain in r²SCAN, or by that fit one of over half its depth in a hybrid. No value is the fit's. A formation energy has the Fermi level at the same method's conduction edge, with the atoms at rest, counts O from ½O₂ and H from ½H₂, and has Kumagai and Oba's correction for a charge's images, as the mean over the cell's converged structures at that charge. The level is the Fermi level at which the lowest forms that were found at the two charges tie, wherever they lie in the cell. It's counted from that edge, so one in the gap is negative. Lengths, charges and harmonic wavenumbers are r²SCAN's. In, Ga and Zn count as bonded to O within 2.65, 2.35 and 2.5 Å, and to H within 2.45, 2.2 and 2.25. A bond to O is broken or made if it passes that by 0.15 Å on both sides.", "film's_making": "The film is modelled by 8 cubic, periodic and stoichiometric cells of 180 atoms, with no surface and no hydrogen of their own. A learned potential cooled each from a melt, at 10 K/ps from 1,900 to 700 K, at no pressure. r²SCAN relaxed the cells to zero pressure, though a cube keeps a shear stress of about 1 GPa, and aged them: it put a vacancy (neutral, and +2) or a proton at each O, or a hydride beside each metal atom, relaxed, undid that and relaxed again, and kept any form that was over 0.04 eV lower with no O–O or metal–metal bond. A wider search can still find lower ones. A sputtered or ALD film isn't made so, and its structure may differ.", "known_errors": "In six cells of different compositions, r²SCAN's search for the proton went on with more starts at every O and about 70% more hops, which lowered the lowest site in one, by 0.06 eV. An anneal by a learned potential, of 32 ps at up to 900 K, then led to a deeper site in two, by 0.12 and 0.18 eV (9 and 15% of the long-range barrier), or in all six, by up to 0.5, if changes that span the cell count. None of those cells was of lowered density. Some of a site's depth in a hybrid may be a gain of the film's that r²SCAN lacks. The remaining tests were of defects at single sites in such films. Forms in five compositions were relaxed again in cells eight times as large, in r²SCAN at the lower cutoff and with no new search. Some bare vacancies then gave their electrons to the band, and fell by 0.4 to 1.5 eV (30% of r²SCAN's gap or more), so the small cell can hold forms that a film wouldn't. They were all three neutral ones whose filled level lay within 0.3 eV of the conduction edge, three of 13 from there to 0.7, and seven of nine at +1 within 0.6, but none of 13 deeper forms. With electrons kept at the defect, 39 levels moved by 0.05 eV (root mean square; 4% of that gap), and 81 formation energies by 0.06, but 20 others, in which more than five atoms move over 0.5 Å, by 0.18 (15%). At the same structures, 16 r²SCAN levels differed in VASP by 0.04 eV, and 40 formation energies by 0.07 (root mean squares; 3 and 5% of the gap). From each method's conduction edge, 29 levels lay on average 0.57 eV higher in r²SCAN than in the RPA with G₀W₀'s edge, and 0.40 higher in HSE06 (19 and 14% of G₀W₀'s gap). DD-PBE0's and HISS's differed from the RPA's by 2 and 5% of it (root mean squares), though their gaps are 17% wider. Those tests were made before the hydroxyl was searched at −1. With about twice the starts its energy stayed within 0.05 eV at 17 of 24 sites, fell at six, by up to 0.3 eV (about 25% of r²SCAN's gap), and rose at one, by 0.4. A site then also starts from the whole cell's other minima, which lowered about one in eight, by a median of 0.3 eV and up to 1.2. Others may be missed by as much. In cells eight times as large, 20 forms with two electrons trapped beside one H were relaxed again too. Five of the nine whose filled level lay over r²SCAN's conduction edge or within 0.3 eV of it gave them to the band, but none of 11 deeper ones. With their electrons kept, their levels moved by 0.05 eV (root mean square; 3% of r²SCAN's gap). With the hydroxyl, 13 r²SCAN levels differed in VASP by 0.02 eV (2% of the gap), and 11 lay on average 0.57 eV over the RPA's, HSE06's 0.36 over, DD-PBE0's 0.04 under and HISS's 0.06 over (19, 12, 1 and 2% of G₀W₀'s gap). The correction for images puts its whole charge at the H, which by a model of two point charges lowers its level by about 0.02 eV.", "lab_check": "We found no measured thermodynamic level or formation energy of this defect in an amorphous film, so those and their trends with composition are unchecked. r²SCAN and HSE06 make H a shallow donor in crystalline ZnO, In₂O₃ and β-Ga₂O₃, as H or muonium is observed to be, while DD-PBE0 and HISS put its (+1/−1) level 0.3 eV under β-Ga₂O₃'s conduction edge. In dense amorphous InGaZnO₄ each method makes the lowest H⁺ stabler than the lowest H⁻ up to the conduction edge, in all eight cells, and in HSE06 no neutral atom was stable at any of 58 sites, as measured carriers and muons imply. A hydroxyl beside two trapped electrons, which was searched after that check, is stabler than the cell's lowest H⁺ at the edge in one of them in DD-PBE0 and HISS, and in none in r²SCAN or HSE06. With no bar set, H⁻'s filled level there (at the 50 or so sites where it stood out from the valence band) was on average 27% shallower in HSE06 than a measured state that grows with H but may be OH's, and 3 to 6% deeper in HISS and DD-PBE0. Five of hydrogen's harmonic wavenumbers in crystalline ZnO and In₂O₃ were 5.3% from measured ones in r²SCAN (root mean square, with the stretches' anharmonicity taken out), which just misses our bar of 5%. HSE06's gap of amorphous InGaZnO₄ is 21% under measured ones, and DD-PBE0's and HISS's are 8 to 9% over.", "cell": {"name": "cell 4", "atoms": "In36 Ga36 O108", "side_Å": 13.31, "film's_density_g/cm³": 6.02, "defects_per_cm³": "4e+20"}, "table_in_r²SCAN": {"columns": "the O and its metals; and at its lowest minimum, H's distances to that O and to the next in Å, the furthest move of an atom of the film in Å, and the energy. Energies are in eV, over the table's lowest.", "rows": ["72 Ga2 0.973 2.55 0.5 0.87", "73 InGa2 0.994 1.98 0.4 1.21", "74 InGa2 1.013 1.62 0.9 1.47", "75 In2Ga2 0.998 1.61 1.6 1.02", "76 InGa2 1.009 1.72 1.1 0.87", "77 Ga3 0.981 2.53 0.3 1.54", "78 InGa2 0.996 1.72 0.4 1.07", "79 In3Ga 0.971 2.11 0.6 1.49", "80 In2Ga 0.988 1.91 0.3 1.46", "81 Ga3 0.984 1.75 1.2 0.63", "82 In2 0.982 1.77 0.2 0.00", "83 InGa2 0.995 1.88 0.9 0.91", "84 InGa2 0.988 1.66 1.0 0.74", "85 InGa2 0.999 2.01 0.5 1.08", "86 In3Ga 0.983 1.90 0.5 0.89", "87 InGa2 0.976 2.00 0.2 1.24", "88 In2Ga 0.995 1.69 0.2 0.82", "89 InGa2 1.034 1.43 0.6 0.54", "91 In3Ga 0.999 1.78 0.6 1.66", "92 InGa2 0.968 2.28 0.8 1.31", "93 In2Ga2 0.991 1.81 0.5 2.45", "94 InGa2 0.986 2.03 0.2 1.40", "95 In3 0.989 1.67 0.2 0.90", "96 In3 0.979 2.11 0.4 0.60", "97 In2Ga2 1.032 1.59 1.4 1.05", "98 InGa2 0.992 2.10 0.7 1.24", "99 In2Ga 1.003 1.60 0.7 0.20", "100 In4 0.987 1.90 1.0 1.34", "101 Ga3 0.976 2.10 0.3 1.12", "102 InGa2 0.985 2.02 0.4 1.44", "103 InGa2 1.016 1.67 0.3 1.66", "104 In3Ga 1.016 1.66 0.5 1.74", "105 InGa2 1.023 1.66 0.4 1.20", "106 In3Ga 1.011 1.60 0.8 0.83", "107 In2Ga 0.979 2.33 0.5 1.50", "108 InGa2 0.980 2.21 0.2 1.16", "109 In2Ga 0.988 1.82 0.3 1.34", "110 In2Ga 0.975 1.91 0.4 0.70", "111 In2Ga2 0.999 1.79 0.5 2.09", "112 InGa2 0.977 1.95 0.3 0.68", "113 In2Ga 0.969 2.58 1.3 0.80", "114 InGa2 0.984 2.03 0.4 1.33", "115 In4 0.975 2.19 0.8 0.82", "116 In4 0.974 2.23 0.3 1.71", "117 InGa2 0.979 2.35 0.6 0.75", "118 In3Ga 0.972 2.04 0.9 0.90", "119 In2Ga2 0.965 2.19 1.3 1.23", "120 In2Ga 0.969 2.46 0.2 0.64", "121 In3 0.995 1.81 0.5 0.96", "122 In4 0.979 1.86 0.8 0.92", "124 In2Ga 0.968 2.45 0.6 1.17", "125 InGa2 0.987 2.00 0.7 1.28", "126 In2Ga 0.975 2.34 0.9 0.95", "127 Ga3 0.984 1.86 0.9 0.87", "128 InGa2 0.975 2.33 1.1 0.38", "129 In2Ga 0.979 1.85 0.3 0.96", "130 In2Ga 0.979 2.00 0.3 0.69", "131 In2Ga 0.983 2.01 0.2 1.03", "132 In2Ga 0.980 2.13 0.2 1.23", "133 In2Ga 1.022 1.49 1.0 0.56", "134 InGa2 1.007 1.59 0.5 1.03", "135 InGa2 1.008 1.74 0.3 1.27", "136 In4 0.997 1.67 0.9 1.19", "137 In2Ga2 0.966 2.31 0.6 1.03", "138 InGa2 1.009 1.68 1.0 0.38", "139 InGa2 1.034 1.48 1.4 0.99", "140 In2Ga 0.976 1.88 1.7 0.58", "141 In2Ga 1.025 1.55 0.4 0.59", "142 InGa2 0.987 2.07 0.3 1.64", "143 In2Ga 0.986 1.90 0.4 0.85", "144 In2Ga 1.015 1.58 0.3 1.19", "145 In3 0.980 2.18 0.4 0.62", "146 InGa2 1.023 1.55 0.6 0.58", "147 InGa2 1.011 1.62 1.0 0.76", "148 In2Ga2 0.992 1.77 1.1 1.01", "150 In2Ga 0.969 1.91 1.1 0.92", "151 In3 0.980 1.89 0.9 0.61", "152 In3Ga 0.995 1.71 0.5 1.05", "153 In3Ga 0.999 1.67 0.8 1.56", "154 In3Ga 0.985 1.92 0.7 1.36", "155 InGa2 0.977 1.94 1.1 1.07", "156 InGa2 0.984 2.22 0.3 1.33", "157 In3Ga 0.976 2.18 0.9 1.41", "158 In2Ga2 1.031 1.41 0.6 1.84", "159 In4 0.971 2.43 0.7 0.77", "160 InGa2 0.971 2.55 0.4 1.39", "161 In3Ga 0.981 1.90 0.8 0.97", "162 InGa2 0.976 2.13 0.2 1.79", "164 In3Ga 0.996 1.67 0.7 0.95", "165 InGa2 1.015 1.65 0.6 1.81", "166 In4 0.980 2.14 1.3 0.99", "167 In3Ga 0.980 1.73 1.7 0.23", "168 In4 1.017 1.63 0.3 0.92", "169 InGa2 0.992 1.80 0.4 0.91", "171 In3Ga 0.979 2.00 0.2 2.29", "172 InGa2 0.982 1.75 0.3 0.82", "173 In2Ga 0.978 1.89 0.6 1.00", "174 In2Ga 1.005 1.58 0.2 0.97", "175 In2Ga 0.972 2.44 0.2 0.24", "176 InGa2 1.040 1.50 0.4 1.62", "177 InGa2 0.990 1.93 0.3 1.41", "178 InGa2 1.001 1.81 0.4 1.49", "179 InGa2 0.965 2.54 1.2 0.61"], "mean_eV": 1.08, "standard_deviation_eV": 0.43, "mean_by_metals_eV": {"In3": "0.74 at 5 sites", "In2Ga": "0.89 at 23 sites", "Ga3": "1.04 at 4 sites", "In4": "1.08 at 8 sites", "InGa2": "1.12 at 39 sites", "In3Ga": "1.24 at 14 sites", "In2Ga2": "1.47 at 8 sites"}}, "O_on_which_no_minimum_was_kept": {"InGa2": 3, "In3": 1, "InGa3": 1}, "cell's_gap_eV": {"r²SCAN": 1.42, "HSE06": 2.5, "DD-PBE0": 3.45, "HISS": 3.5, "HSE06, relaxed": 2.54}, "lowest_at_charge_+1": [{"site": "O 82 (In2)", "its_metals_in_the_perfect_film_(and_how_many_O_each_has)": "In at 2.00 Å (4 O), In at 2.04 Å (5 O)", "hydrogen_is": "a hydroxyl", "hydrogen": [{"nearest_O_Å": 0.982, "next_O_Å": 1.77, "between_those_O_Å": 2.74, "nearest_O's_metals": "In at 2.07 Å (4 O), In at 2.18 Å (5 O)", "Bader_charge_e": 0.61}], "H's_wavenumbers_cm⁻¹": [3382, 1087, 822], "film's_change": {"furthest_move": "In by 0.25 Å"}, "atoms_within_3.5_Å_xyz": "H 0.00 0.00 0.00; O 0.67 -0.18 0.70; O -1.10 0.06 -1.39; O -2.08 -0.40 1.41; In 1.50 1.62 1.29; In -0.36 -1.09 2.40; Ga -1.22 -1.77 -1.76; In -2.71 0.78 -0.16; Ga -0.22 1.16 -2.62; O -1.62 2.51 -0.13; O 1.45 0.48 -2.86; Ga 2.84 0.51 -1.68; O 2.84 1.75 -0.33; O 0.39 -2.17 -2.53; Ga 1.78 -2.60 -1.40; O 3.06 -1.26 -1.10", "formation_energy_eV": {"r²SCAN": -1.35, "HSE06": -1.17, "DD-PBE0": -0.78, "HISS": -0.85, "HSE06, relaxed": -1.14}}, {"site": "O 82 (In2)", "its_metals_in_the_perfect_film_(and_how_many_O_each_has)": "In at 2.00 Å (4 O), In at 2.04 Å (5 O)", "hydrogen_is": "a hydroxyl", "hydrogen": [{"nearest_O_Å": 0.97, "next_O_Å": 2.15, "between_those_O_Å": 2.98, "nearest_O's_metals": "In at 2.07 Å (4 O), In at 2.18 Å (5 O)", "Bader_charge_e": 0.58}], "H's_wavenumbers_cm⁻¹": [3661, 994, 607], "film's_change": {"furthest_move": "In by 0.25 Å"}, "atoms_within_3.5_Å_xyz": "H 0.00 0.00 0.00; O -0.82 0.48 0.18; O 1.37 -0.56 -1.56; In -0.15 2.36 0.71; O -0.10 -1.36 2.14; In -1.94 -0.43 1.82; Ga 0.14 -1.95 -1.98; Ga 1.21 1.20 -2.26; O -0.62 -2.76 -0.44; O 1.21 2.44 -0.90; Ga 0.55 -2.64 1.01; O 1.54 2.51 1.89", "formation_energy_eV": {"r²SCAN": -1.18, "HSE06": -0.99, "DD-PBE0": -0.61, "HISS": -0.68, "HSE06, relaxed": -0.96}}], "lowest_H⁻_at_charge_−1,_from_181_starts": [{"hydrogen_is": "H on metal", "hydrogen": [{"nearest_O_Å": 2.237, "its_metals": "In at 1.71 Å (3 O), In at 1.98 Å (5 O)", "Bader_charge_e": -0.36}], "H's_wavenumbers_cm⁻¹": [1898, 862, 382], "film's_change": {"furthest_move": "O by 1.73 Å", "move_over_0.5_Å": "2 O", "bonds_broken": "1 In–O", "bonds_made": "2 Ga–O"}, "atoms_within_3.5_Å_xyz": "H 0.00 0.00 0.00; In 0.84 1.37 0.59; In -0.83 -1.37 1.16; O -0.37 -2.02 -0.89; O 2.22 1.48 -1.05; O -2.73 -0.69 0.64; O -0.97 0.25 2.71; O -1.94 -0.14 -2.31; O 0.92 -2.28 1.82; O -0.26 2.96 1.11; Ga 2.20 0.20 -2.37; O -2.26 2.26 -0.82; O 2.42 -1.56 -1.74; O 2.51 1.61 1.76; Ga -1.70 -2.02 -2.28", "formation_energy_eV": {"r²SCAN": 0.65, "HSE06": 0.57, "DD-PBE0": 0.18, "HISS": 0.29, "HSE06, relaxed": 0.53}}, {"hydrogen_is": "H on metal", "hydrogen": [{"nearest_O_Å": 2.38, "its_metals": "Ga at 1.56 Å (3 O), In at 2.35 Å (5 O)", "Bader_charge_e": -0.41}], "H's_wavenumbers_cm⁻¹": [1922, 656, 638], "film's_change": {"furthest_move": "Ga by 1.09 Å", "move_over_0.5_Å": "1 Ga and 1 O", "bonds_broken": "1 Ga–O", "bonds_made": "1 In–O"}, "atoms_within_3.5_Å_xyz": "H 0.00 0.00 0.00; Ga -0.41 -0.40 1.45; In 1.91 1.08 -0.84; O -0.05 1.90 -1.44; O 0.99 -1.59 1.93; O -1.72 -0.78 -2.09; O 1.02 -2.21 -1.41; Ga 1.64 -2.31 0.33; O -0.57 0.92 2.67; O -1.81 -1.57 1.64; O 2.81 -0.76 -0.11; Ga -1.31 0.99 -2.44; O 2.10 1.92 1.19", "formation_energy_eV": {"r²SCAN": 0.82, "HSE06": 0.71, "DD-PBE0": 0.31, "HISS": 0.32, "HSE06, relaxed": 0.68}}], "level_(+1/−1)_with_H⁻_alone_at_−1,_from_the_conduction_edge_eV": {"r²SCAN": 1.0, "HSE06": 0.87, "DD-PBE0": 0.48, "HISS": 0.57, "HSE06, relaxed": 0.84}, "methods_agree_on_its_sign": true, "lowest_hydroxyls_beside_two_trapped_electrons_at_charge_−1,_from_384_starts": [{"hydrogen_is": "a hydroxyl", "hydrogen": [{"nearest_O_Å": 0.992, "next_O_Å": 1.68, "between_those_O_Å": 2.65, "nearest_O's_metals": "Ga at 1.85 Å (4 O), In at 2.14 Å (3 O)", "Bader_charge_e": 0.62}], "trapped_electrons": {"of_the_highest_filled_level": "In with 3 O has 30% (and gains 0.75 e), In with 5 O has 12% (and gains 0.25 e)", "closest_of_those_metals": "In–In at 2.73 Å, against 3.23 in the perfect film"}, "H's_wavenumbers_cm⁻¹": [3149, 1294, 783], "film's_change": {"furthest_move": "O by 1.71 Å", "move_over_0.5_Å": "3 O and 1 In", "bonds_broken": "2 In–O", "bonds_made": "1 In–O and 2 Ga–O"}, "atoms_within_3.5_Å_xyz": "H 0.00 0.00 0.00; O 0.82 0.19 0.53; O -1.57 -0.19 -0.55; Ga 0.87 2.03 0.65; In 1.72 -1.74 0.63; In -2.35 0.91 1.13; O -0.77 2.17 1.56; O 0.58 2.54 -1.09; In -1.87 1.16 -2.14; O -0.33 0.08 -3.32; In -2.58 -2.04 -0.76; O 3.00 -1.24 -1.04", "formation_energy_eV": {"r²SCAN": -0.46, "HSE06": -0.61, "DD-PBE0": -0.99, "HISS": -0.82, "HSE06, relaxed": -0.65}, "notes": ["It came from the search at a single site, whose runs are in that one's record.", "The film doesn't go back once this form is undone, but in r²SCAN stays 0.99 eV over where it began, which could hide a gain of its own."]}, {"hydrogen_is": "a hydroxyl", "hydrogen": [{"nearest_O_Å": 0.969, "next_O_Å": 2.19, "between_those_O_Å": 2.63, "nearest_O's_metals": "Ga at 2.04 Å (5 O), Ga at 2.09 Å (5 O), In at 2.40 Å (5 O)", "Bader_charge_e": 0.54}], "trapped_electrons": {"of_the_highest_filled_level": "In with 3 O has 27% (and gains 0.74 e), In with 5 O has 12% (and gains 0.26 e)", "closest_of_those_metals": "In–In at 2.80 Å, against 3.23 in the perfect film"}, "H's_wavenumbers_cm⁻¹": [3644, 914, 703], "film's_change": {"furthest_move": "O by 1.55 Å", "move_over_0.5_Å": "2 O and 1 In", "bonds_broken": "4 In–O", "bonds_made": "2 In–O and 2 Ga–O"}, "atoms_within_3.5_Å_xyz": "H 0.00 0.00 0.00; O -0.16 -0.95 0.14; O -1.71 0.72 -1.17; Ga -1.63 -1.16 -1.31; In -0.65 -0.33 2.41; Ga 1.13 -2.02 -1.02; O 2.53 -0.71 -0.72; In 0.87 1.94 1.78; Ga 2.34 1.09 -1.18; O -0.15 -1.61 -2.36; O 1.04 1.33 -2.46; Ga -0.73 1.78 -2.30; O -2.58 0.20 1.74; O 2.29 2.32 0.14; O 0.64 -3.37 0.39; O -2.55 -2.35 -0.13", "formation_energy_eV": {"r²SCAN": 0.01, "HSE06": -0.16, "DD-PBE0": -0.55, "HISS": -0.41, "HSE06, relaxed": -0.21}, "notes": ["The film doesn't go back once this form is undone, but in r²SCAN stays 1.07 eV over where it began, which could hide a gain of its own."]}], "that_level_with_the_lower_of_H⁻_and_a_hydroxyl_beside_two_trapped_electrons_eV": {"r²SCAN": 0.44, "HSE06": 0.28, "DD-PBE0": -0.1, "HISS": 0.01, "HSE06, relaxed": 0.25}, "methods_agree_on_that_one's_sign": false, "notes": ["The defect was undone at 47 minima of charge +1, and the film gained under 0.05 eV at each."], "run_times": ["rough r²SCAN relaxations of a search, in our DFT code, 55 runs (181 atoms): 206 to 728 s each on 8 vCPUs (AMD EPYC).", "rough r²SCAN relaxations of a search, in our DFT code, 31 runs (180 to 181 atoms): 12 to 59 s each on one H200.", "r²SCAN single points at the search's sites, with the search for lower states, in our DFT code, 5 runs (181 atoms): 43 to 110 s each on one H200.", "r²SCAN single points at the search's sites, with the search for lower states, in our DFT code (181 atoms): 12 s on one H100.", "r²SCAN relaxation and single point, in our DFT code, 8 runs (180 to 181 atoms): 13 to 23 s each on one H200.", "single points in HSE06, DD-PBE0, HISS, with the search for lower states, in our DFT code, 18 runs (180 to 181 atoms): 38 to 62 s each on one H200.", "HSE06 relaxation and single point, in our DFT code, 8 runs (180 to 181 atoms): 21 to 39 s each on one H200.", "single points in r²SCAN, HSE06, DD-PBE0, HISS, with the search for lower states, in our DFT code (180 atoms): 140 s on one H200.", "single points in HSE06, with the search for lower states, in our DFT code (180 atoms): 45 s on one H200.", "the whole cell's rough r²SCAN force constants, by finite differences, in our DFT code, 15 runs (181 atoms): 128 to 170 s each on one H200.", "r²SCAN saddle search and single point, in our DFT code, 10 runs (181 atoms): 14 to 19 s each on one H200.", "HSE06 saddle search and single point, in our DFT code, 10 runs (181 atoms): 30 to 61 s each on one H200.", "the molecule H₂ in each method, in our DFT code (2 atoms): 149 s on 8 vCPUs (AMD EPYC).", "r²SCAN saddle search and single point, in our DFT code, 2 runs (181 atoms): 640 to 697 s each on 8 vCPUs (Intel Xeon).", "single points in HSE06, DD-PBE0, HISS, with the search for lower states, in our DFT code, 3 runs (181 atoms): 39 to 61 s each on one H100.", "HSE06 saddle search and single point, in our DFT code, 2 runs (181 atoms): 34 s each on one H100.", "the whole cell's rough r²SCAN force constants, by finite differences, in our DFT code, 2 runs (181 atoms): 144 to 156 s each on one H100.", "r²SCAN force constants by finite differences, in our DFT code, 7 runs (181 atoms): 11 to 21 s each on one H200.", "rough r²SCAN relaxations of a search, in our DFT code, 102 runs (180 to 181 atoms): 135 to 2,846 s each on 4 vCPUs (AMD EPYC, Intel Xeon).", "r²SCAN relaxation and single point, in our DFT code, 2 runs (180 to 181 atoms): 195 to 289 s each on 8 vCPUs (AMD EPYC).", "HSE06 relaxation and single point, in our DFT code (181 atoms): 31 s on one H100.", "r²SCAN force constants by finite differences, in our DFT code (181 atoms): 657 s on 8 vCPUs (Intel Xeon)."]}